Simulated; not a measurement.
{"formula": "AgZn3GaS5", "space_group": "P1", "property": "infrared spectrum", "method": {"name": "r²SCAN, from the harmonic vibrations at Γ and the Born charges", "program": "dft", "known_error": "In our tests of r²SCAN on 200 measured infrared and Raman lines of 41 crystals, half of the frequencies were within 1.6% and nine in ten within 7%, soft ones worst, but no intensity was compared with a measurement."}, "notes": ["By symmetry, the optical modes are 57A, seen in both Raman and infrared spectra.", "Only a few kinds of bond are examined in naming a mode's motion, so it may also stretch others.", "The lines are at their harmonic, transverse frequencies. Stability away from Γ wasn't calculated. Intensities are areas, averaged over directions and for a mole of the formula as it's written. A relative one has the largest as 100. Only the main shares of the kinetic energy are given.", "The remaining notes are on the crystal's structure and ground state.", "r²SCAN puts Cu's and Ag's filled d levels too high, so such a compound's gap is typically 0.6 to 1.1 eV too narrow, and can close."], "caution": "Some of these results are doubtful; see the notes after them.", "values": {"infrared_active_lines": 57, "strongest_line_cm-1": 257, "its_intensity_km_per_mol": 246, "total_intensity_km_per_mol": 2648, "highest_polar_longitudinal_frequency_cm-1": 383, "lines": [{"frequency_cm-1": 48, "symmetry": "A", "relative_intensity": 0, "raman_active": true, "kinetic_energy": "Ag 71%"}, {"frequency_cm-1": 51, "symmetry": "A", "relative_intensity": 0, "raman_active": true, "kinetic_energy": "Ag 76%"}, {"frequency_cm-1": 60, "symmetry": "A", "relative_intensity": 0, "raman_active": true, "kinetic_energy": "Ag 75%"}, {"frequency_cm-1": 62, "symmetry": "A", "relative_intensity": 0, "raman_active": true, "kinetic_energy": "Ag 61%, Zn 21%"}, {"frequency_cm-1": 64, "symmetry": "A", "relative_intensity": 0, "raman_active": true, "kinetic_energy": "Ag 64%, Zn 19%"}, {"frequency_cm-1": 70, "symmetry": "A", "relative_intensity": 0, "raman_active": true, "kinetic_energy": "Ag 57%, Zn 28%"}, {"frequency_cm-1": 77, "symmetry": "A", "relative_intensity": 0, "raman_active": true, "kinetic_energy": "Zn 66%, S 21%"}, {"frequency_cm-1": 81, "symmetry": "A", "relative_intensity": 0, "raman_active": true, "kinetic_energy": "Zn 59%, S 21%"}, {"frequency_cm-1": 83, "symmetry": "A", "relative_intensity": 0, "raman_active": true, "kinetic_energy": "Zn 52%, S 20%, Ga 16%"}, {"frequency_cm-1": 84, "symmetry": "A", "relative_intensity": 0, "raman_active": true, "kinetic_energy": "Zn 51%, Ga 21%, S 19%"}, {"frequency_cm-1": 92, "symmetry": "A", "relative_intensity": 0, "raman_active": true, "kinetic_energy": "Zn 68%, S 17%"}, {"frequency_cm-1": 96, "symmetry": "A", "relative_intensity": 0, "raman_active": true, "kinetic_energy": "Zn 80%"}, {"frequency_cm-1": 100, "symmetry": "A", "relative_intensity": 0, "raman_active": true, "kinetic_energy": "Zn 63%, Ga 20%, S 16%"}, {"frequency_cm-1": 102, "symmetry": "A", "relative_intensity": 0, "raman_active": true, "kinetic_energy": "Zn 68%, Ga 16%, S 15%"}, {"frequency_cm-1": 109, "symmetry": "A", "relative_intensity": 0, "raman_active": true, "kinetic_energy": "Zn 64%, Ga 21%"}, {"frequency_cm-1": 111, "symmetry": "A", "relative_intensity": 0, "raman_active": true, "kinetic_energy": "Zn 65%, Ga 22%"}, {"frequency_cm-1": 117, "symmetry": "A", "relative_intensity": 0, "raman_active": true, "kinetic_energy": "Zn 70%, Ga 16%"}, {"frequency_cm-1": 117, "symmetry": "A", "relative_intensity": 0, "raman_active": true, "kinetic_energy": "Zn 72%"}, {"frequency_cm-1": 138, "symmetry": "A", "relative_intensity": 0, "raman_active": true, "kinetic_energy": "Zn 63%, S 17%"}, {"frequency_cm-1": 146, "symmetry": "A", "relative_intensity": 1, "raman_active": true, "kinetic_energy": "Zn 40%, Ga 33%, S 25%"}, {"frequency_cm-1": 156, "symmetry": "A", "relative_intensity": 9, "raman_active": true, "kinetic_energy": "Zn 53%, Ga 20%, S 19%"}, {"frequency_cm-1": 162, "symmetry": "A", "relative_intensity": 0, "raman_active": true, "kinetic_energy": "Zn 57%, S 17%, Ga 15%"}, {"frequency_cm-1": 170, "symmetry": "A", "relative_intensity": 9, "raman_active": true, "kinetic_energy": "Zn 51%, Ga 24%, S 17%"}, {"frequency_cm-1": 175, "symmetry": "A", "relative_intensity": 4, "raman_active": true, "kinetic_energy": "Zn 53%, Ga 25%"}, {"frequency_cm-1": 176, "symmetry": "A", "relative_intensity": 2, "raman_active": true, "kinetic_energy": "Zn 58%, S 18%, Ga 18%"}, {"frequency_cm-1": 178, "symmetry": "A", "relative_intensity": 4, "raman_active": true, "kinetic_energy": "Zn 45%, Ga 32%, S 16%"}, {"frequency_cm-1": 186, "symmetry": "A", "relative_intensity": 0, "raman_active": true, "kinetic_energy": "Zn 74%"}, {"frequency_cm-1": 233, "symmetry": "A", "relative_intensity": 6, "raman_active": true, "kinetic_energy": "S 84%"}, {"frequency_cm-1": 245, "symmetry": "A", "relative_intensity": 17, "raman_active": true, "kinetic_energy": "S 88%"}, {"frequency_cm-1": 248, "symmetry": "A", "relative_intensity": 94, "raman_active": true, "kinetic_energy": "S 75%, Zn 17%"}, {"frequency_cm-1": 249, "symmetry": "A", "relative_intensity": 99, "raman_active": true, "kinetic_energy": "S 80%"}, {"frequency_cm-1": 255, "symmetry": "A", "relative_intensity": 24, "raman_active": true, "kinetic_energy": "S 77%, Zn 18%"}, {"frequency_cm-1": 257, "symmetry": "A", "relative_intensity": 100, "raman_active": true, "kinetic_energy": "S 75%, Zn 15%"}, {"frequency_cm-1": 261, "symmetry": "A", "relative_intensity": 42, "raman_active": true, "kinetic_energy": "S 77%"}, {"frequency_cm-1": 264, "symmetry": "A", "relative_intensity": 52, "raman_active": true, "kinetic_energy": "S 79%, Zn 18%", "motion": "stretches Zn–S"}, {"frequency_cm-1": 274, "symmetry": "A", "relative_intensity": 31, "raman_active": true, "kinetic_energy": "S 84%", "motion": "stretches Zn–S"}, {"frequency_cm-1": 280, "symmetry": "A", "relative_intensity": 18, "raman_active": true, "kinetic_energy": "S 84%", "motion": "stretches Zn–S"}, {"frequency_cm-1": 283, "symmetry": "A", "relative_intensity": 81, "raman_active": true, "kinetic_energy": "S 81%, Zn 15%", "motion": "stretches Zn–S"}, {"frequency_cm-1": 292, "symmetry": "A", "relative_intensity": 37, "raman_active": true, "kinetic_energy": "S 79%, Zn 16%", "motion": "stretches Zn–S"}, {"frequency_cm-1": 294, "symmetry": "A", "relative_intensity": 53, "raman_active": true, "kinetic_energy": "S 78%, Zn 17%", "motion": "stretches Zn–S"}, {"frequency_cm-1": 300, "symmetry": "A", "relative_intensity": 68, "raman_active": true, "kinetic_energy": "S 80%", "motion": "stretches Zn–S"}, {"frequency_cm-1": 305, "symmetry": "A", "relative_intensity": 20, "raman_active": true, "kinetic_energy": "S 83%, Zn 15%", "motion": "stretches Zn–S"}, {"frequency_cm-1": 307, "symmetry": "A", "relative_intensity": 22, "raman_active": true, "kinetic_energy": "S 87%", "motion": "stretches Zn–S"}, {"frequency_cm-1": 309, "symmetry": "A", "relative_intensity": 6, "raman_active": true, "kinetic_energy": "S 90%", "motion": "stretches Zn–S"}, {"frequency_cm-1": 316, "symmetry": "A", "relative_intensity": 18, "raman_active": true, "kinetic_energy": "S 84%", "motion": "stretches Zn–S"}, {"frequency_cm-1": 321, "symmetry": "A", "relative_intensity": 18, "raman_active": true, "kinetic_energy": "S 84%", "motion": "stretches Zn–S"}, {"frequency_cm-1": 327, "symmetry": "A", "relative_intensity": 32, "raman_active": true, "kinetic_energy": "S 84%", "motion": "stretches Zn–S"}, {"frequency_cm-1": 333, "symmetry": "A", "relative_intensity": 18, "raman_active": true, "kinetic_energy": "S 91%", "motion": "stretches Zn–S"}, {"frequency_cm-1": 335, "symmetry": "A", "relative_intensity": 13, "raman_active": true, "kinetic_energy": "S 88%", "motion": "stretches Zn–S"}, {"frequency_cm-1": 338, "symmetry": "A", "relative_intensity": 9, "raman_active": true, "kinetic_energy": "S 86%", "motion": "stretches Zn–S"}, {"frequency_cm-1": 346, "symmetry": "A", "relative_intensity": 2, "raman_active": true, "kinetic_energy": "S 90%", "motion": "stretches Ga–S"}, {"frequency_cm-1": 347, "symmetry": "A", "relative_intensity": 46, "raman_active": true, "kinetic_energy": "S 82%, Ga 16%", "motion": "stretches Ga–S"}, {"frequency_cm-1": 354, "symmetry": "A", "relative_intensity": 3, "raman_active": true, "kinetic_energy": "S 91%", "motion": "stretches Zn–S and Ga–S"}, {"frequency_cm-1": 357, "symmetry": "A", "relative_intensity": 37, "raman_active": true, "kinetic_energy": "S 84%", "motion": "stretches Ga–S"}, {"frequency_cm-1": 361, "symmetry": "A", "relative_intensity": 5, "raman_active": true, "kinetic_energy": "S 81%, Ga 17%", "motion": "stretches Ga–S"}, {"frequency_cm-1": 364, "symmetry": "A", "relative_intensity": 52, "raman_active": true, "kinetic_energy": "S 80%, Ga 17%", "motion": "stretches Ga–S"}, {"frequency_cm-1": 369, "symmetry": "A", "relative_intensity": 16, "raman_active": true, "kinetic_energy": "S 80%, Ga 18%", "motion": "stretches Ga–S"}]}, "structure": {"cell": {"a": 6.339, "b": 6.667, "c": 10.193, "alpha": 70.97, "beta": 90, "gamma": 89.96}, "sites": [["Ag", "1a", 0, 0, 0], ["Ag", "1a", 0.4981, 0.1329, 0.4015], ["Zn", "1a", 0.0056, 0.7866, 0.407], ["Zn", "1a", 0.0064, 0.4077, 0.1982], ["Zn", "1a", 0.497, 0.3434, 0.9973], ["Zn", "1a", 0.5087, 0.9243, 0.8072], ["Zn", "1a", 0.512, 0.5241, 0.6027], ["Zn", "1a", 1.0029, 0.596, 0.8029], ["Ga", "1a", 0.0052, 0.1915, 0.6002], ["Ga", "1a", 0.5057, 0.7268, 0.2027], ["S", "1a", 0.1007, 0.1283, 0.4016], ["S", "1a", 0.1356, 0.5154, 0.6051], ["S", "1a", 0.1349, 0.3567, 1.0011], ["S", "1a", 0.1393, 0.9303, 0.784], ["S", "1a", 0.1457, 0.7206, 0.2161], ["S", "1a", 0.6025, 0.9985, 0.0085], ["S", "1a", 0.6338, 0.6, 0.7976], ["S", "1a", 0.6369, 0.7737, 0.4], ["S", "1a", 0.6377, 0.4181, 0.1877], ["S", "1a", 0.6456, 0.1926, 0.6179]], "relaxed_in": "r²SCAN", "starting_structure": "a calculated one from the Materials Project"}, "ground_state": {"method": "r²SCAN", "program": "dft", "energy_above_hull_meV_per_atom": 13, "magnetic_order": "none"}, "notes_on_the_results": {"notes": ["The second strongest line, at 249 cm⁻¹, is 99% as strong as the strongest, so a small error could make them change places.", "The Born charges, as means over directions and each element's atoms, are 0.93 for Ag, 2.03 for Zn, 2.66 for Ga and −1.93 for S. A line's dipole needn't follow from the mean Born charges, since their principal values run from −2.48 to −1.32 for S."]}, "run_times": {"this_property": ["r²SCAN DFPT Γ-point phonons, permittivity and Born charges with their ground state (20 atoms, 36 k-points, further k-points of its own for the field's response): 3.8 min on 16 vCPUs (AMD EPYC)."]}}